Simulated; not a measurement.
{"formula": "NaBr", "space_group": "Fm-3m", "property": "the elastic constants, and the bulk, shear and Young's moduli", "method": {"name": "small strains, starting from the crystal as relaxed in revPBE+D3", "program": "our DFT code", "run_in": "revPBE+D3", "as_run": ["Our DFT code strained the relaxed crystal, in revPBE+D3."], "in_general": "The cell is strained slightly along each independent direction, its atoms are relaxed, and the elastic constants are read from the stresses, in the ground state's own method and magnetic order. The moduli are Hill's means for a dense polycrystal at 0 K. They say how a perfect crystal gives at first, and nothing of when it yields or breaks. Our DFT code, VASP or ABINIT gives the forces and stresses, and our own scripts fit the constants to them. Outside our DFT code they also relax the atoms, and they correct VASP's stress for its cutoff."}, "notes": ["Our DFT code strained the relaxed crystal, in revPBE+D3."], "structure": {"cell": {"a": 5.893}, "sites": [["Na", "4a", 0, 0, 0], ["Br", "4b", 0.5, 0.5, 0.5]], "relaxed_in": "revPBE+D3", "starting_structure": "a measured one from the Crystallography Open Database"}, "values": {"bulk_modulus_in_GPa": 23, "shear_modulus_in_GPa": 14, "Young's_modulus_in_GPa": 35}, "notes_on_the_results": {"notes": ["Elastic constants in GPa (atoms relaxed under strains of about 1%): C₁₁ = 54.2, C₁₂ = 7.4, C₄₄ = 9.7.", "A polycrystal, by Hill's mean: bulk modulus 23.0 GPa, shear modulus 13.9 GPa, Young's modulus 34.8 GPa, Poisson's ratio 0.25."]}, "run_times": {"this_calculation": ["Our DFT code, revPBE+D3 relaxation in a fixed cell for the elastic constants, 2 runs (2 atoms, 7×7×7 k-mesh, 1 step): 1 to 3 s each on 4 vCPUs (Intel Xeon)."]}}